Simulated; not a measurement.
{"formula": "KPbMn2Br8", "space_group": "P-3", "property": "band gap", "method": {"name": "HSE06, without phonons or spin–orbit coupling", "program": "dft", "known_error": "In our tests on 44 magnetic insulators of 3d metals, HSE06 missed the measured gap, mostly an edge of absorption, by 0.7 eV on average, and was usually too wide."}, "notes": ["The least direct gap is taken within one spin.", "Spin–orbit coupling, which is left out, may narrow or close this gap.", "In our tests on 186 insulators with lead, it took 0.3 eV off the gap in the median, and up to 1.4.", "HSE06 can hold up moments and open a false gap in a compound that is really a metal, as many with one d electron or a mixed valence are.", "HSE06 with spin–orbit coupling isn't set up here for magnets.", "The remaining notes are on the crystal's structure and ground state.", "r²SCAN+U+rVV10 can choose the wrong magnetic order, or give one to a crystal that really has none."], "caution": "The crystal's structure or ground state is in some doubt; see the notes after the results.", "structure": {"cell": {"a": 6.833, "c": 9.732}, "sites": [["K", "1a", 0, 0, 0], ["Pb", "1b", 0, 0, 0.5], ["Mn", "2d", "1/3", "2/3", 0.2444], ["Br", "2d", "1/3", "2/3", -0.0057], ["Br", "6g", 0.0243, 0.3446, 0.6838]], "relaxed_in": "r²SCAN+U+rVV10 (U = 1.7 eV on Mn)", "starting_structure": "a calculated one from the Alexandria database"}, "values": {"band_gap_eV": 0.13, "gap_type": "indirect", "valence_top_at": "M", "conduction_bottom_at": "Γ", "least_direct_gap_eV": 0.29, "least_direct_gap_at": "Γ", "band_gap_with_spin_orbit_eV": null, "sizes_of_the_largest_moments_within_atomic_spheres_μB": {"Mn": 4.33, "Pb": 0.11}}, "ground_state": {"method": "r²SCAN+U+rVV10", "program": "dft", "energy_above_hull_meV_per_atom": 123, "band_gap_eV": 0.0, "band_gap_with_spin_orbit_eV": 0.0, "magnetic_order": "ferromagnetic"}, "notes_on_the_results": {"notes": ["Both edges belong to the majority spin.", "The remaining notes are on the crystal's structure and ground state.", "The crystal comes out as a metal with its U, which suits insulators: a U favours moments, and an order of charges or orbitals that would open a gap can be missed.", "Spin–orbit coupling takes the ground state's density of states at the Fermi level from 0.15 to 0.21 per eV per atom."]}, "run_times": {"this_property": ["HSE06 single point with band energies, 3 runs (12 atoms, 48 k-points, spin-polarised): from 85 s (bands at 4 k-points) to 2.1 min (bands at 6 k-points) on 16 vCPUs (Intel Xeon), summing to 5.4 min.", "HSE06 single point with band energies (12 atoms, 48 k-points, bands at 6 k-points, spin-polarised): 51 s on 32 vCPUs (Intel Xeon).", "PBEsol+U single point, 2 runs (12 atoms, 9 k-points, spin-polarised): 7 to 8 s each on 4 vCPUs (Intel Xeon).", "PBEsol+U search for the lowest filling of the orbitals (12 atoms, 9 k-points, spin-polarised, light settings): 16 s on 4 vCPUs (Intel Xeon).", "Together these used 1.9 vCPU-hours."]}}